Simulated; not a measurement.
{"formula": "Rh3PuO6", "space_group": "Cmmm", "property": "magnetic ground state among collinear orders", "method": {"name": "r²SCAN", "program": "dft", "known_error": "On compounds of Ce, Yb and the actinides in our tests, it told rightly whether a magnet has a net moment or is an antiferromagnet in 29 of 41, and gave moments to 30 of 43 that have no magnetic order."}, "notes": ["The moments are spins alone, and a site's is that within a sphere whose radius is about 0.4 of its atom's shortest bond. That holds only a third to three quarters of a 4d or 5d ion's spin.", "A label such as Rh1 counts that element's sites, in the structure's order.", "The values with spin–orbit coupling rest on a further run, with no atom moved and the spins started along c. All the others leave it out. A small change in an actinide's spin doesn't show that the coupling matters little.", "A partly filled 5f shell has several states in r²SCAN, and a calculation can end in one that is up to 0.1 eV per atom above the lowest, with another gap and another ranking of the magnetic orders.", "The moments on plutonium are the spins alone, without the orbital moment, which opposes the spin and is usually as large or larger. The real moments on plutonium, and their order, may be quite different, or they may vanish.", "r²SCAN puts the filled 5f levels of plutonium too high and the empty ones too low, which can close a gap.", "Without a U, r²SCAN can turn an insulating oxide or halide with moments into a metal.", "The magnetic orders were compared without spin–orbit coupling, which is strong on Rh, and can change which is lowest.", "r²SCAN can give a metal moments that are too large, or that the real one lacks, and can choose the wrong order."], "caution": "Some of these results are doubtful; see the notes after them.", "values": {"magnetic_order": "antiferromagnetic", "kind_of_order_is_decided_in_this_method": false, "net_moment_μB_per_formula_unit": 0.0, "site_moments_μB": {"Rh1": [0.61, -0.61], "Pu": [3.83, -3.83], "O1": [0.04, -0.04, 0.0], "O2": [0.05, -0.05]}, "with_spin_orbit": {"sizes_of_spin_moments_μB": {"Rh": {"from": 0.01, "to": 0.58}, "Pu": 3.64}}, "without_it_on_the_same_k_points": {"sizes_of_spin_moments_μB": {"Rh": {"from": 0.01, "to": 0.61}, "Pu": 3.83}}, "list_of_orders": [{"order": "parallel spins on Pu with Rh1 opposed (0.3 μB on Rh)", "energy_meV_per_magnetic_atom": 0}, {"order": "the ground state's order (spins opposed in half of the Rh1–Rh1 pairs at 3.28 Å, half of the Pu–Pu pairs at 3.28 Å, all of the Pu–Rh1 pairs at 3.56 Å and half at 5.06 Å)", "energy_meV_per_magnetic_atom": 2.8}, {"order": "spins opposed in none of the Rh1–Rh1 pairs at 3.28 Å, none of the Pu–Pu pairs at 3.28 Å, all of the Pu–Rh1 pairs at 3.56 Å and none at 5.06 Å (0.4 μB on Rh)", "energy_meV_per_magnetic_atom": 3.1}, {"order": "spins opposed in all of the Rh1–Rh1 pairs at 3.28 Å, all of the Pu–Pu pairs at 3.28 Å, all of the Pu–Rh1 pairs at 3.56 Å and none at 5.06 Å (0.3 μB on Rh)", "energy_meV_per_magnetic_atom": 12.2}]}, "structure": {"cell": {"a": 7.111, "b": 10.124, "c": 3.29}, "sites": [["Rh", "2a", 0, 0, 0], ["Rh", "4f", 0.25, 0.25, 0.5], ["Pu", "2b", 0.5, 0, 0], ["O", "4j", 0, 0.3437, 0.5], ["O", "8p", 0.2075, 0.1301, 0]], "relaxed_in": "r²SCAN", "starting_structure": "a calculated one from the Alexandria database"}, "ground_state": {"method": "r²SCAN", "program": "dft", "energy_above_hull_meV_per_atom": 72}, "notes_on_the_results": {"notes": ["By their coarse meshes of k-points, the list's energies can be several meV off.", "The magnetic order is undecided, since the lowest states are too close to rank with confidence. One of them has a net moment of 3.7 μB per formula unit, and the values are for another. Spins are opposed in half of the Pu–Pu pairs at 3.29 Å and in half of the Rh1–Rh1 pairs at 3.29 Å.", "This is the lowest state found from 13 collinear starts. The list's distances and energies, per magnetic atom, are from rougher runs with fewer k-points, on the structure relaxed from parallel spins. With the two compared states relaxed and with the full k-points, this state lies 3.5 meV per magnetic atom below the state whose large Pu spins are parallel. The list leaves out further states, from +3.3 up. The atoms that count as magnetic here are 1/3 of the Rh and all of the Pu.", "In its magnetic order, a distortion shifts atoms by up to 0.09 Å, which is averaged out in the structure that is given.", "Spin–orbit coupling takes the ground state's density of states at the Fermi level from 0.38 to 0.47 per eV per atom."]}}